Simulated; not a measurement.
{"material": "amorphous SiO₂/largely crystalline HfO₂ with an oxide layer of 50% Ge and 50% Zr", "family": "dipole layers between amorphous silica and largely crystalline hafnia", "design": {"dopant": "Ge", "codopant": "Zr", "share": 50}, "added_cations_1e14_per_cm2": {"Ge": 3.63, "Zr": 3.63}, "method": "Learned potentials made this structure. NEP89 quenched the two films, and PET-MAD relaxed them, and then, with every mass set to 25 u, melted the middle of the stack at 5000 K, held it at 3200 K for 4.5 ps, cooled it to 1400 K in 9 ps and then to 100 K, and relaxed it. r²SCAN at 500 eV (PAW, Γ point, dipole correction) then relaxed it for up to 12 steps, towards 0.12 eV/Å. Atoms tagged 0 stayed where the potentials put them, and those tagged 2 moved as one body. The undoped stacks' and crystalline oxides' values were calculated beforehand in the DFT code, with the same PAW files. A threshold shift is the vacuum step of a blank, which is the same stack with a layer of HfO₂, less this stack's.", "check_against_measurements": "This method missed its check: for six elements, differences between mean shifts were 0.32 V off, where 0.25 was allowed and predicting no change gives 0.44. That supports a large change's direction, and not its size. The other quantities are unchecked. No measured shift was compared for Ge. No measured shift was compared for Zr.", "limits": "There is no silicon channel, gate metal or fixed charge, and the layer was put at the interface by hand. The potentials have no explicit long-range electrostatics. PET-MAD's energies favour large dipoles more than r²SCAN's do, so it probably exaggerates differences between layers. The slab's free faces can set its gap. The melt's height is fixed by an assumed volume for each oxide, which the added thickness mostly repeats.", "note": "This is one small glass. Its step scatters from glass to glass by 0.6 to 1.2 V, depending on the layer, so only the mean of many is a prediction. A state's shares are as the DFT code divides it among the atoms, and another division would give other shares.", "zero_of_the_shifts": "The blank only adds HfO₂ to HfO₂, which should shift nothing, yet its vacuum step lies 0.26 ± 0.05 V from that of the stack with no layer, for an unknown cause. So the zero of these shifts is unsure by about that much, and those from the blank were mostly more negative than the measured ones. This layer's mean shift is negative from the blank and positive from the stack with no layer, so the calculation doesn't show which way it moves a threshold.", "threshold_shift_of_all_cells_V": {"mean": -0.046, "standard_error": 0.062, "cells": 127, "mean_from_the_stack_with_no_layer": 0.218}, "r2SCAN": {"vacuum_step_hafnia_less_silica_eV": -1.54, "slab_gap_eV": 4.417, "highest_filled_state_shares": {"Si": 0.0, "O": 0.95, "Hf": 0.04, "Ge": 0.0, "Zr": 0.01}, "lowest_empty_state_shares": {"Si": 0.0, "O": 0.39, "Hf": 0.61, "Ge": 0.0, "Zr": 0.0}, "threshold_shift_V": 0.136, "largest_force_left_eV_per_angstrom": 0.073, "dopants": {"Ge": {"effective_coordination_number": 3.94, "oxygen_bond_angstrom": 1.753, "share_of_its_oxygens_on_Si": 0.67, "share_of_its_oxygens_on_Hf": 0.2}, "Zr": {"effective_coordination_number": 4.5, "oxygen_bond_angstrom": 2.032, "share_of_its_oxygens_on_Si": 0.42, "share_of_its_oxygens_on_Hf": 0.53}}, "Si_O_Si_bridges": 38, "oxygens_on_one_Si": 20, "O_O_bonds": 0}, "structure_from_the_learned_potentials": {"cell_angstrom": [10.5, 10.5, 29.0], "elements": "Si O Si O O Si Si O Si O O O O Si O Si O O O O Si O Si O O Si Si Si O O O O Si O O Si O O O Si O O O Si O Si O O O O O O O Si Si O O O O O O O Si Si Si O Si O O Si O O O Hf O O O Hf Hf O Hf O O O O O O O O O O Hf O O O Hf O O O Hf O O O O O Hf O O O Hf O Hf O Hf Hf O Hf O O O O O Hf Hf O Hf Hf O O O Hf O Hf Hf O O Hf O O O Hf O Hf Hf Ge Ge O O O O O Zr O Ge O Ge O O O O Zr Zr O O O Zr O O", "tags": "000011000110111111111010000111101010110101001101010011001110000000001100122111212212122122211111112122112221221221221211122211112212211221222111111111111111111111111111", "positions_angstrom": [[4.75, 7.036, 8.568], [2.42, 5.132, 5.822], [0.911, 1.338, 6.087], [9.968, 1.146, 5.318], [8.338, 8.516, 16.256], [7.2, 5.493, 9.225], [4.015, 5.354, 6.199], [6.361, 6.863, 8.778], [9.177, 10.267, 5.751], [10.124, 7.55, 9.626], [2.886, 1.872, 11.326], [8.077, 5.046, 7.92], [6.75, 2.744, 18.03], [4.191, 1.049, 10.893], [6.434, 4.197, 9.936], [9.777, 6.155, 10.401], [2.429, 4.36, 10.534], [9.605, 3.414, 17.902], [4.475, 0.973, 9.293], [1.944, 8.908, 9.5], [1.57, 4.845, 9.239], [4.184, 5.686, 7.808], [3.135, 8.625, 10.591], [8.884, 2.545, 8.032], [4.571, 6.675, 5.411], [6.017, 2.934, 6.174], [1.333, 4.062, 6.415], [8.408, 9.016, 14.745], [9.888, 8.442, 14.188], [7.465, 5.25, 13.641], [3.856, 9.965, 11.213], [9.097, 10.41, 7.391], [2.919, 4.589, 14.538], [2.568, 8.235, 5.43], [8.405, 2.728, 11.474], [8.727, 3.839, 7.059], [2.452, 7.758, 11.776], [7.084, 1.28, 9.596], [7.56, 3.459, 5.97], [2.095, 3.238, 11.694], [10.188, 4.301, 6.422], [2.476, 3.69, 13.209], [1.618, 2.688, 5.581], [0.97, 7.788, 8.783], [1.844, 6.4, 8.843], [9.812, 1.853, 11.322], [4.386, 8.223, 7.507], [0.526, 2.922, 11.466], [6.209, 0.022, 7.426], [9.843, 1.02, 9.901], [0.701, 8.116, 7.249], [10.209, 9.089, 5.23], [9.96, 0.935, 12.637], [5.856, 7.865, 14.517], [6.171, 10.5, 5.796], [0.667, 1.459, 7.686], [8.178, 6.011, 10.403], [4.8, 7.41, 13.388], [4.221, 7.584, 9.976], [5.818, 1.536, 5.335], [7.659, 10.104, 5.221], [1.819, 3.884, 7.937], [4.148, 8.184, 5.885], [5.887, 1.155, 8.536], [1.2, 8.951, 5.944], [4.926, 4.071, 5.782], [9.696, 1.158, 8.277], [5.078, 9.391, 5.295], [10.479, 4.905, 9.629], [6.896, 1.923, 16.574], [1.77, 10.483, 5.956], [5.759, 2.565, 7.745], [3.969, 2.615, 18.006], [4.251, 2.463, 23.355], [0.25, 9.466, 21.767], [6.504, 7.65, 20.14], [10.044, 3.046, 14.968], [5.16, 9.284, 19.669], [6.916, 7.713, 22.252], [3.634, 6.024, 18.064], [4.253, 5.961, 23.354], [3.107, 0.713, 23.777], [4.096, 8.95, 17.675], [5.55, 7.711, 23.725], [8.353, 1.19, 16.751], [0.252, 5.965, 21.766], [5.501, 9.465, 21.768], [6.702, 2.795, 15.288], [0.298, 4.212, 23.722], [8.026, 2.463, 21.963], [8.029, 5.963, 21.962], [6.472, 4.814, 15.238], [3.863, 7.764, 19.892], [10.124, 5.873, 14.989], [6.607, 4.141, 20.152], [5.055, 6.034, 19.706], [9.338, 4.19, 20.174], [2.086, 4.214, 15.92], [8.357, 4.213, 23.774], [0.062, 5.793, 19.711], [5.498, 2.464, 21.768], [3.109, 7.714, 23.776], [5.867, 0.714, 16.932], [1.602, 9.646, 18.299], [0.247, 2.462, 21.764], [9.502, 2.462, 23.351], [3.106, 4.214, 23.779], [6.521, 9.152, 18.156], [5.548, 4.212, 23.724], [9.505, 9.462, 23.355], [6.682, 0.684, 20.002], [9.502, 5.962, 23.352], [0.3, 0.714, 23.724], [7.94, 4.427, 18.585], [1.666, 4.213, 22.251], [2.779, 9.464, 21.964], [2.412, 7.673, 18.14], [5.501, 5.962, 21.767], [9.45, 0.878, 19.524], [1.085, 7.662, 19.907], [6.343, 5.837, 18.199], [8.359, 0.715, 23.779], [4.253, 9.463, 23.353], [6.916, 0.713, 22.253], [6.113, 6.869, 15.754], [2.665, 0.939, 18.2], [0.199, 9.663, 19.68], [2.356, 8.931, 14.169], [2.776, 2.464, 21.966], [2.78, 5.962, 21.965], [5.29, 2.497, 19.581], [5.549, 0.715, 23.726], [1.665, 0.712, 22.25], [2.721, 4.218, 18.269], [1.465, 4.212, 20.067], [8.028, 9.463, 21.971], [1.667, 7.713, 22.25], [8.072, 4.976, 16.552], [8.358, 7.71, 23.778], [0.3, 7.714, 23.723], [6.915, 4.213, 22.25], [9.033, 8.988, 18.776], [7.91, 0.133, 18.449], [0.051, 2.586, 19.61], [3.035, 7.518, 13.381], [4.628, 10.066, 16.382], [8.059, 0.014, 14.434], [5.458, 1.905, 11.565], [3.2, 0.517, 16.299], [1.057, 5.616, 17.968], [8.903, 6.315, 18.754], [7.543, 7.455, 17.765], [7.404, 8.037, 13.83], [0.93, 8.873, 15.179], [5.381, 9.332, 15.014], [6.847, 2.64, 10.709], [0.413, 10.48, 15.562], [1.408, 0.859, 20.136], [1.377, 7.802, 16.445], [4.154, 0.62, 19.574], [10.449, 4.419, 16.277], [9.687, 1.191, 14.589], [1.42, 2.507, 18.069], [4.498, 4.568, 14.842], [4.093, 4.214, 19.864], [9.056, 6.408, 13.534], [10.189, 6.212, 11.951], [2.422, 6.1, 14.124]]}, "structure_after_r2SCAN": {"cell_angstrom": [10.5, 10.5, 29.0], "elements": "Si O Si O O Si Si O Si O O O O Si O Si O O O O Si O Si O O Si Si Si O O O O Si O O Si O O O Si O O O Si O Si O O O O O O O Si Si O O O O O O O Si Si Si O Si O O Si O O O Hf O O O Hf Hf O Hf O O O O O O O O O O Hf O O O Hf O O O Hf O O O O O Hf O O O Hf O Hf O Hf Hf O Hf O O O O O Hf Hf O Hf Hf O O O Hf O Hf Hf O O Hf O O O Hf O Hf Hf Ge Ge O O O O O Zr O Ge O Ge O O O O Zr Zr O O O Zr O O", "tags": "000011000110111111111010000111101010110101001101010011001110000000001100122111212212122122211111112122112221221221221211122211112212211221222111111111111111111111111111", "positions_angstrom": [[4.75, 7.036, 8.568], [2.42, 5.132, 5.822], [0.911, 1.338, 6.087], [9.968, 1.146, 5.318], [7.76, 8.477, 15.98], [7.184, 5.488, 9.215], [4.015, 5.354, 6.199], [6.361, 6.863, 8.778], [9.177, 10.267, 5.751], [10.123, 7.545, 9.629], [2.77, 1.802, 11.209], [8.077, 5.046, 7.92], [6.108, 2.554, 17.773], [4.115, 1.014, 10.848], [6.408, 4.21, 9.929], [9.772, 6.145, 10.386], [2.331, 4.317, 10.544], [8.994, 3.318, 17.692], [4.462, 0.93, 9.264], [1.954, 8.943, 9.404], [1.535, 4.839, 9.228], [4.184, 5.686, 7.808], [3.082, 8.61, 10.543], [8.884, 2.545, 8.032], [4.571, 6.675, 5.411], [6.017, 2.934, 6.174], [1.333, 4.062, 6.415], [7.896, 8.899, 14.447], [9.369, 8.296, 13.922], [6.964, 5.091, 13.37], [3.803, 9.929, 11.202], [9.097, 10.41, 7.391], [2.447, 4.459, 14.469], [2.568, 8.235, 5.43], [8.297, 2.693, 11.499], [8.727, 3.839, 7.059], [2.224, 7.716, 11.59], [7.05, 1.292, 9.618], [7.56, 3.459, 5.97], [1.945, 3.131, 11.618], [10.188, 4.301, 6.422], [2.226, 3.488, 13.164], [1.618, 2.688, 5.581], [0.97, 7.788, 8.783], [1.836, 6.394, 8.857], [9.675, 1.779, 11.298], [4.386, 8.223, 7.507], [0.385, 2.84, 11.369], [6.209, 0.022, 7.426], [9.75, 0.948, 9.886], [0.701, 8.116, 7.249], [10.209, 9.089, 5.23], [9.78, 0.838, 12.595], [5.38, 7.715, 14.307], [6.171, 10.5, 5.796], [0.667, 1.459, 7.686], [8.153, 6.016, 10.416], [4.316, 7.139, 13.257], [4.199, 7.57, 9.976], [5.818, 1.536, 5.335], [7.659, 10.104, 5.221], [1.819, 3.884, 7.937], [4.148, 8.184, 5.885], [5.887, 1.155, 8.536], [1.2, 8.951, 5.944], [4.926, 4.071, 5.782], [9.696, 1.158, 8.277], [5.078, 9.391, 5.295], [10.435, 4.904, 9.576], [6.29, 1.736, 16.328], [1.77, 10.483, 5.956], [5.759, 2.565, 7.745], [3.315, 2.372, 17.762], [3.505, 2.224, 23.123], [-0.495, 9.227, 21.535], [5.774, 7.425, 19.951], [9.471, 2.947, 14.803], [4.488, 9.027, 19.417], [6.171, 7.474, 22.02], [2.987, 5.781, 17.842], [3.508, 5.722, 23.122], [2.362, 0.474, 23.545], [3.441, 8.712, 17.42], [4.804, 7.472, 23.493], [7.75, 1.014, 16.497], [-0.493, 5.726, 21.534], [4.756, 9.226, 21.536], [6.131, 2.628, 15.048], [-0.448, 3.973, 23.49], [7.281, 2.224, 21.731], [7.284, 5.724, 21.73], [5.996, 4.652, 14.99], [3.16, 7.536, 19.642], [9.445, 5.783, 14.774], [5.896, 3.914, 19.916], [4.384, 5.803, 19.454], [8.616, 3.952, 19.978], [1.517, 4.081, 15.778], [7.612, 3.974, 23.542], [-0.629, 5.549, 19.492], [4.753, 2.225, 21.536], [2.364, 7.475, 23.544], [5.298, 0.484, 16.697], [0.949, 9.389, 18.095], [-0.498, 2.223, 21.532], [8.757, 2.223, 23.119], [2.361, 3.974, 23.547], [5.861, 8.849, 17.892], [4.803, 3.973, 23.492], [8.76, 9.223, 23.123], [5.998, 0.422, 19.725], [8.756, 5.723, 23.12], [-0.445, 0.475, 23.492], [7.262, 4.239, 18.397], [0.92, 3.974, 22.019], [2.034, 9.225, 21.732], [1.728, 7.405, 17.933], [4.756, 5.723, 21.535], [8.76, 0.652, 19.213], [0.372, 7.423, 19.7], [5.708, 5.648, 17.967], [7.614, 0.476, 23.547], [3.507, 9.224, 23.121], [6.17, 0.474, 22.021], [5.699, 6.733, 15.546], [1.995, 0.687, 17.954], [-0.493, 9.428, 19.44], [1.848, 8.734, 14.016], [2.031, 2.225, 21.734], [2.034, 5.723, 21.733], [4.613, 2.254, 19.328], [4.804, 0.476, 23.494], [0.92, 0.473, 22.018], [2.066, 3.974, 18.038], [0.755, 3.969, 19.832], [7.282, 9.224, 21.739], [0.922, 7.474, 22.018], [7.5, 4.873, 16.352], [7.613, 7.471, 23.546], [-0.446, 7.475, 23.491], [6.169, 3.974, 22.018], [8.366, 8.751, 18.507], [7.226, -0.128, 18.154], [-0.64, 2.349, 19.372], [2.559, 7.333, 13.231], [4.019, 9.835, 16.162], [7.596, -0.102, 14.064], [5.344, 1.917, 11.538], [2.608, 0.308, 16.063], [0.432, 5.462, 17.769], [8.241, 6.115, 18.543], [6.967, 7.225, 17.4], [6.882, 7.905, 13.561], [0.378, 8.689, 14.963], [4.828, 9.155, 14.788], [6.75, 2.645, 10.713], [-0.142, 10.28, 15.43], [0.694, 0.628, 19.903], [0.732, 7.57, 16.21], [3.471, 0.378, 19.325], [9.821, 4.348, 16.079], [9.192, 1.06, 14.475], [0.761, 2.26, 17.844], [3.997, 4.511, 14.873], [3.411, 3.968, 19.623], [8.561, 6.271, 13.194], [10.109, 6.141, 11.951], [1.903, 5.917, 13.939]]}, "run_times": ["melt and quench of 2 cells with the learned potential PET-MAD, 64 runs (168 atoms): 2,109 to 6,136 s each on 4 vCPUs (AMD EPYC, Intel Xeon).", "r²SCAN relaxation, 128 runs (168 atoms): 109 to 1,569 s each on 16 vCPUs (AMD EPYC, Intel Xeon).", "HSE06 single point, 4 runs (168 atoms): 424 to 1,477 s each on 16 vCPUs (AMD EPYC, Intel Xeon)."]}